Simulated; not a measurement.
{"formula": "KVOF4", "space_group": "P2_1/c", "property": "lattice thermal conductivity", "of": {"temperature_K": 600}, "method": {"name": "the phonons' Boltzmann equation with three-phonon, four-phonon and isotope scattering, and wave-like tunnelling between branches, on forces from r²SCAN", "program": "The DFT code, phono3py 4.13 and FourPhonon 1.3, with our own scripts for the force constants", "known_error": "In our tests near 300 K, some in PBEsol, crystals that were too anharmonic for this method or had imaginary modes came out at 0.3 to 4 times the measured value."}, "notes": ["The crystal is taken as perfectly ordered, and any mixing of its elements on one kind of site, as in a solid solution, would usually lower the conductivity, and greatly if their masses differ widely.", "An element's sites are numbered in the order in which the structure lists them.", "Wavevectors q are in the reciprocal axes of the conventional cell.", "The remaining notes are on the crystal's structure and ground state.", "In a chromate or an alkali metal's vanadate, the gap in r²SCAN can be too wide, as four were by 15 to 23% in our tests."], "caution": "Some of these results are doubtful; see the notes after them.", "values": {"conductivity_W_per_m_K": null}, "structure": {"cell": {"a": 5.516, "b": 13.474, "c": 5.453, "beta": 95.6}, "sites": [["K", "4e", 0.2284, 0.1196, 0.0134], ["V", "4e", 0.2924, 0.6452, 0.977], ["O", "4e", 0.2122, 0.5837, 0.2001], ["F", "4e", 0.0261, 0.7181, 0.8822], ["F", "4e", 0.2108, 0.5639, 0.7185], ["F", "4e", 0.396, 0.1078, 0.5322], ["F", "4e", 0.4226, 0.7434, 0.6424]], "relaxed_in": "r²SCAN", "starting_structure": "a calculated one from the Materials Project"}, "ground_state": {"method": "r²SCAN", "program": "dft", "energy_above_hull_meV_per_atom": 0, "magnetic_order": "none"}, "notes_on_the_results": {"notes": ["The conductivity isn't settled, since at 600 K the calculated widths of its phonons are on average 23.2% of their frequencies, counting none as over 100%, and we trust this perturbation theory only up to 8%. Without four-phonon scattering, whose calculated rates are unsure once they are so high, the mean width would be 10.3%. The fitted force constants give no imaginary phonon.", "The solution itself came to 0.64 W/(m K), as a mean over directions. That and the figures below may be far off, and count as no values. In our tests, crystals that were too anharmonic mostly came out at 0.4 to 0.9 times their measured conductivities, but CuI at 4 times. The force constants were fitted to the forces in 70 randomly displaced supercells, with Born charges found by perturbation theory with r²SCAN.", "By direction, the solution came to 0.60 W/(m K) along a, 0.60 along b and 0.71 along c.", "The heat capacity is 2.69 MJ/(m³ K). In displacements as large as classical thermal motion's, the cubic forces are 24% of the harmonic ones. The strongest bonds set that figure, which says little of a loosely held atom. Over all the modes, most of which carry little heat, the phonons' widths are on average 23.2% of their frequencies, and would be 10.3% without four-phonon scattering. Four-phonon collisions make 42% of the scattering of those that carry the heat.", "Half of the heat is carried by phonons below 43 cm⁻¹, and nine tenths below 669, in a spectrum that reaches 1095 and whose widest gap runs from 735 to 1062. Half is carried by free paths of over 0.81 nm, in modes that hold 1.4% of the heat capacity. Half is carried by phonons that are faster than 1.8 km/s, and half by those that live longer than 0.48 ps. These medians follow whichever modes still carry the heat, so more scattering can raise them.", "By frequency, in steps of 100 cm⁻¹ from zero, the shares of the heat are 69, 7, 5, 3, 1, 0 and 11%, with 4% above 700. By branch, counted from the lowest at each wavevector, the first 6 carry 15, 20, 13, 4, 4 and 2%, and the other 78 together 41%.", "These are the 8 modes with the largest shares of the heat on this mesh of 189 wavevectors, each with its number of equivalent wavevectors, its frequency, speed and lifetime, and their joint share: branch 3 at q = (0, 0, 1/9), ×2, 30 cm⁻¹, 4.2 km/s, 1.6 ps, 3.5%; branch 2 at q = (1/7, 0, 0), ×2, 17 cm⁻¹, 2.0 km/s, 4.4 ps, 3.1%; branch 2 at q = (0, 1/3, 0), ×2, 18 cm⁻¹, 2.1 km/s, 3.7 ps, 2.7%; branch 3 at q = (0, 1/3, 1/9), ×4, 32 cm⁻¹, 3.0 km/s, 1.1 ps, 2.6%; branch 2 at q = (0, 1/3, 1/9), ×4, 26 cm⁻¹, 2.3 km/s, 1.6 ps, 2.2%; branch 3 at q = (1/7, 0, 0), ×2, 26 cm⁻¹, 2.8 km/s, 1.6 ps, 2.0%; branch 1 at q = (0, 0, 1/9), ×2, 11 cm⁻¹, 1.8 km/s, 4.7 ps, 1.9%; branch 1 at q = (0, 1/3, 1/9), ×4, 21 cm⁻¹, 2.0 km/s, 1.9 ps, 1.9%. The modes nearest Γ also stand for the longer waves that the mesh misses, so their shares, and those of the lowest frequencies, depend on the mesh. The four-phonon rates are sampled at random, so the lifetime and share of a mode that is scattered mostly that way can be far off.", "It would be 27% higher without four-phonon scattering, the same with one isotope of each element, and the same by relaxation times, which treat every collision as resisting the flow. Tunnelling between modes gives 79% of it, or 0.50 W/(m K), which is left out of the shares of the heat above. Our own correction for the longest sound waves, which phono3py's mesh samples poorly, gives 3% of the conductivity. In grains of 100 nm, whose walls scatter every phonon, it is 0.63 W/(m K), or 98% as much. That includes 0.50 W/(m K) of tunnelling, which was calculated again with the walls' scattering added to the modes' widths. Of the heat in those grains, tunnelling aside, half is carried below 44 cm⁻¹ and nine tenths below 670, and the lowest three branches carry 48%. With tunnelling, the conductivity within such a grain is 0.59 W/(m K) along a, 0.60 along b and 0.70 along c. Tunnelling isn't calculated again for the mean values without four-phonon scattering and with one isotope of each element, but is held at 0.50 W/(m K).", "By the fitted force constants, the lowest optical mode at Γ is 30 cm⁻¹, moving the atoms mostly along c, with 45% of its kinetic energy on F (15% on F4 and 15% on F1), 26% on V and 21% on K; and the lowest mode of the waves that double the cell, at q = (0, 1/2, 0), is 18 cm⁻¹, moving the atoms mostly along c, with 42% of its kinetic energy on F (13% on F4 and 13% on F1), 27% on V and 23% on K. Under 40 cm⁻¹ the fit can be off by tens of cm⁻¹, and can hide a weak instability. A mode can be low because its atoms are heavy, so these shares needn't show which atom is held most loosely.", "At 600 K its phonons are strongly damped. Heat then also shifts their frequencies, which is left out, and can change the value by a third or more. The widths and the four-phonon share may be too high, and the conductivity too low, since the crystal has stiff bonds, with phonons up to 1095 cm⁻¹, and where such bonds swing, as in a molecular ion, this method can overstate four-phonon scattering.", "A separate calculation of its harmonic spectrum, by frozen waves, found no imaginary mode at its own wavevectors."]}, "run_times": {"this_property": ["Drawing of randomly displaced supercells: 4 s on 4 vCPUs (Intel Xeon).", "r²SCAN single point, 66 runs: from 6 s (112 atoms, 3 k-points) to 81 s (140 atoms, 2×2×2 k-mesh) on 16 vCPUs, summing to 25 min.", "r²SCAN single point, 8 runs (84 atoms, 2 k-points): 20 to 24 s each on 4 vCPUs (Intel Xeon), summing to 2.9 min.", "r²SCAN DFPT permittivity and Born charges with their ground state (28 atoms, 24 k-points, further k-points of its own for the field's response): 14 s on 16 vCPUs (AMD EPYC).", "phono3py and FourPhonon, phonon Boltzmann transport with three-phonon scattering and randomly sampled four-phonon processes, after a fit of force constants to given forces (28 atoms, 189 three-phonon q-points): 4.8 min on 16 vCPUs (AMD EPYC).", "Together these used 8.2 vCPU-hours."]}}